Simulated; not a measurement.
{"formula": "Ti2NbIn", "space_group": "Cmcm", "property": "electric field gradients and quadrupole couplings", "method": {"name": "r²SCAN", "program": "dft", "known_error": "In our tests on 74 crystals, 83 quadrupole couplings of various elements lay typically 10% from the measured ones, and within 25% four times in five, though small ones can be far off."}, "notes": ["The gradients are for atoms at rest. Vzz is the tensor's principal value of largest size. A coupling is the size of eQVzz/h, for the isotope's tabulated quadrupole moment Q (Stone, IAEA, INDC(NDS)-0833, 2021).", "Spin–orbit coupling is left out, which can move the gradients at and beside In. In our tests it moved some heavy elements' by next to nothing, and Bi's in Bi₂Se₃ by over half."], "caution": "Some of these results are doubtful; see the notes after them.", "structure": {"cell": {"a": 6.246, "b": 9.726, "c": 4.766}, "sites": [["Ti", "8g", 0.2508, 0.0987, 0.25], ["Nb", "4c", 0, 0.8672, 0.25], ["In", "4c", 0, 0.3425, 0.25]], "relaxed_in": "r²SCAN", "starting_structure": "a guess, made by putting other elements into another crystal's structure, and relaxing or resizing it with learned potentials"}, "values": {"sites": {"Ti": {"Vzz_1e21_V_per_m2": 2.3, "asymmetry": 0.3, "isotope": "49Ti", "quadrupole_coupling_size_MHz": 13.7, "highest_NQR_line_MHz": 2.92}, "Nb": {"Vzz_1e21_V_per_m2": 2.42, "asymmetry": 0.44, "isotope": "93Nb", "quadrupole_coupling_size_MHz": 18.7, "highest_NQR_line_MHz": 3.07}, "In": {"Vzz_1e21_V_per_m2": 2.59, "asymmetry": 0.37, "Vzz_axis": "along c", "isotope": "115In", "quadrupole_coupling_size_MHz": 48.3, "highest_NQR_line_MHz": 7.96}}}, "ground_state": {"method": "r²SCAN", "program": "dft", "energy_above_hull_meV_per_atom": 0, "magnetic_order": "none"}, "notes_on_the_results": {"notes": ["By Löwdin's projections, In's p orbital along the axis of Vzz holds 0.94 electrons, and the two across it 0.94 each on average. These counts move charge from anions to cations, so they compare only between sites with like neighbours, and to about 0.03 electron. In our tests an imbalance of under 0.2 electron followed the gradient poorly.", "At Ti and Nb, a coarser mesh of k-points may change the gradient by up to a quarter, or by 0.04 × 10²¹ V/m² where it is small."]}, "run_times": {"this_property": ["r²SCAN single point with electric field gradients, 2 runs (8 atoms): 6 s (1,408 k-points) and 13 s (2,592 k-points) on 16 vCPUs (AMD EPYC).", "r²SCAN single point (8 atoms, 672 k-points): 43 s on 4 vCPUs (Intel Xeon).", "Together these used 7.9 vCPU-minutes."]}}